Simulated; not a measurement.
{"formula": "BaCrAsO6", "space_group": "P312", "property": "effective masses", "method": {"name": "r²SCAN+U without spin–orbit coupling or phonons, as the bare bands' conductivity masses, averaged over each edge's carriers at 300 K", "program": "The DFT code and BoltzTraP2 26.3.1"}, "notes": ["A carrier's mass is the harmonic mean over directions.", "The distance to the next band is the least at one k-point, among the states within 0.1 eV of the edge.", "The masses are averaged over magnetic domains.", "The moments are held in their order, which a real crystal may have lost at 300 K. Another order, even of nearly the same energy, can halve or double a heavy mass.", "These masses can depend strongly on the U, and with the same U two codes differed by a quarter in one of our tests. Real carriers in such a crystal may hop as small polarons, which are left out.", "The remaining notes are on the crystal's structure and ground state.", "In our tests on oxides, the gap in r²SCAN with a U missed measured ones by 0.5 eV on average, and was about as often too wide as too narrow.", "r²SCAN+U can choose the wrong magnetic order, or give one to a crystal that really has none."], "caution": "Some of these results are doubtful; see the notes after them.", "values": {"electron_mass_mₑ": 16, "electron_masses_by_direction_mₑ": {"in the ab plane": 16, "along c": 15}, "electron_density_of_states_mass_mₑ": 17, "effective_density_of_conduction_states_at_300_K_per_cm3": 1.8e+21, "distance_to_the_next_conduction_band_of_its_spin_eV": 0.02, "hole_mass_mₑ": 5.3, "hole_masses_by_direction_mₑ": {"in the ab plane": 4.7, "along c": 6.9}, "hole_density_of_states_mass_mₑ": 4.4, "effective_density_of_valence_states_at_300_K_per_cm3": 2.3e+20, "distance_to_the_next_valence_band_of_its_spin_eV": 0.5}, "structure": {"cell": {"a": 4.968, "c": 5.719}, "sites": [["Ba", "1a", 0, 0, 0], ["Cr", "1d", "1/3", "2/3", 0.5], ["As", "1f", "2/3", "1/3", 0.5], ["O", "6l", 0.407, 0.0038, 0.6858]], "relaxed_in": "r²SCAN+U (U = 1 eV on Cr)", "starting_structure": "a calculated one from the Alexandria database"}, "ground_state": {"method": "r²SCAN+U", "program": "dft", "energy_above_hull_meV_per_atom": 120, "magnetic_order": "antiferromagnetic"}, "notes_on_the_results": {"notes": ["The gap of these bands, 1.18 eV, is well under HSE06's, 2.62, but HSE06 can overstate the gaps of such compounds, so either may be the nearer.", "The magnetic cell is twice as large as the crystal's primitive cell. That folds the bands, so the next band can be the same one, brought from another wavevector."], "on_the_method": {"known_error": "We have no test on magnets or on bands as narrow as its electrons' and holes', whose masses depend strongly on the functional and the U, and whose real carriers often hop as small polarons."}}, "run_times": {"this_property": ["r²SCAN+U single point with band energies, 5 runs (18 atoms, 256 k-points, spin-polarised): from 34 s (bands at 1 k-point) to 1.7 min (bands at 245 k-points) on 16 vCPUs (AMD EPYC), summing to 6.5 min.", "BoltzTraP2, band interpolation and Boltzmann transport (18 atoms, 6 bands, 289 irreducible k-points): 6 s on 4 vCPUs (AMD EPYC).", "Together these used 1.7 vCPU-hours."]}}